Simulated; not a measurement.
{"fragment": "CHF2", "formula": "CHF2", "face": "Ir(211)", "about": "Part of a network of reactions for the thermal atomic layer deposition of Ir on itself. The slab was cut from the crystal at rev-vdW-DF2's lattice (a = 3.859 Å), and is 8.5 Å thick, with its lowest 50% of atoms held. It has (111) terraces three atoms wide, between (100) steps. In rev-vdW-DF2's tests of this slab with Cl, CO and an adatom, a finer k-mesh than the energies' moved an energy of adsorption by up to 0.008 eV (0.4%), a wider cell (where the site was the same) by 0.009 eV (0.5%), and more held layers by 0.02 eV (1.2%), where the percentages are of those energies' mean size.", "method": "Plane-wave PAW DFT. rev-vdW-DF2 made the structures and vibrations, from starts that learned potentials proposed, and r²SCAN+rVV10, optB88-vdW and RPBE are single points on those structures. optB88-vdW is close kin to rev-vdW-DF2, so their agreement shows little, and RPBE has no dispersion, so it binds large fragments too weakly. A star marks what is adsorbed. Each fragment is alone in its cell on a clean face, where a film that grows is crowded and rough. Energies are electronic, with no zero-point energy unless they say so. The slab is Ir72, with its lowest 36 atoms held, in a cell of 1.09 nm² by 25 Å, with a dipole correction. Its k-mesh is 2×2 shifted for structures and 3×3 shifted for energies, which are extrapolated from a Gaussian smearing of 0.2 eV. Each energy had a search for lower electronic states. rev-vdW-DF2's also tested for a magnet, and the other methods have spin only where it found one. Free molecules and solids were relaxed in rev-vdW-DF2 too, in cells and meshes of their own, and each method has one cutoff for them and the slab. Atoms count as bonded within 1.22 times the sum of their covalent radii plus 0.1 Å, and hollows of different stacking aren't told apart. Wavenumbers are with the slab held still, so by the reduced mass the stretch of a bond to one of its atoms is too low, by up to about half where that atom is much the lighter.", "search": "The learned potential PET-MAD relaxed 112 starts, which were made by docking it at random sites. It then tried 64 changes to the lowest. Another learned potential relaxed 144 more starts. DFT relaxed 4 of the proposed structures.", "known_errors": ["Against 9 binding energies of H, O and small molecules on Ru, Rh and Ir, derived from measurements, the mean absolute error was 0.33 eV (29% of the mean size) in rev-vdW-DF2, 0.49 (43%) in r²SCAN+rVV10, 0.33 (29%) in optB88-vdW and 0.29 (25%) in RPBE. In rev-vdW-DF2, all of them were too strong. RPBE's error is mostly that of NH₃ and two alkanes, which it binds too weakly or not at all. In rev-vdW-DF2, 7 differences between them of over 0.2 eV (0.61 on average) were 25% off, and 100% had the right sign. So rev-vdW-DF2 missed our pass mark (0.2 eV and 25%, with differences under 50% off and 85% right in sign). Trends between faces are barely tested. No measured case had a halogen, a precursor or a large ligand, or was on Mo or a compound.", "A random 75 early fragments were searched again, about three times as hard and from another seed. In rev-vdW-DF2 that found a state over 0.1 eV lower (3% of a mean formation energy) in 6 of them, by at most 0.8 eV. The larger ones among them had had about 50 to 65 starts on PET-MAD, where later ones have 112."], "first_starts_that_became_something_else_on_PET-MAD": {"CF2* + H*": 1}, "formation_energy_eV": {"reaction": "2 HF(g) + CH4(g) → CHF2* + 2.5 H2(g)", "rev-vdW-DF2": 1.32, "r²SCAN+rVV10": 1.26, "optB88-vdW": 1.25, "RPBE": 2.02, "range": "0.77 eV, 53% of their mean size (0.07 eV without RPBE)", "signs": "agree"}, "in_rev-vdW-DF2": {"bonded": "C to 1 Ir", "bonds_to_the_slab_Å": {"C2–Ir(s)": [2.04]}, "own_bonds_Å": {"F1–C2": 1.47, "C2–H3": 1.1, "C2–F4": 1.36}, "bader_charge_e": -0.26, "bader_charges_e": {"F1": -0.59, "C2": 0.86, "H3": 0.09, "F4": -0.63}, "work_function_eV": {"clean": 5.53, "with_it": 5.63}, "d_band_centre_of_the_bonded_atoms_when_clean_eV": -1.9, "largest_move_of_a_slab_atom_Å": 0.06, "wavenumbers_cm-1": "33 55 71 220 254 477 555 703 1030 1183 1256 2952", "poses_and_their_eV_above_it_on_the_structures_mesh": [["C to 1 Ir", 0.0], ["C to 1 Ir", 0.03]], "structure_Å": "F1 0.00 0.00 2.22; C2 1.18 -0.84 1.99; H3 2.02 -0.18 2.26; F4 1.07 -1.83 2.91; Ir(s) 1.21 -1.51 0.06"}, "run_times": ["a search for a fragment's poses with the learned potential PET-MAD (76 atoms): 502 s on 16 vCPUs (AMD EPYC).", "relaxations with a learned potential, and not DFT (76 atoms): 25 s on one shared H100.", "rev-vdW-DF2 relaxation of a slab, 5 runs (72 to 76 atoms): 37 to 251 s each on 16 vCPUs (AMD EPYC).", "rev-vdW-DF2 single point on a slab, with a search for lower electronic states, 3 runs (72 to 76 atoms): 23 to 348 s each on 16 vCPUs (AMD EPYC, Intel Xeon).", "r²SCAN+rVV10 single point on a slab, with a search for lower electronic states, 2 runs (72 to 76 atoms): 120 to 221 s each on 16 vCPUs (AMD EPYC).", "optB88-vdW single point on a slab, with a search for lower electronic states, 2 runs (72 to 76 atoms): 48 to 77 s each on 16 vCPUs (AMD EPYC, Intel Xeon).", "RPBE single point on a slab, with a search for lower electronic states, 2 runs (72 to 76 atoms): 37 to 63 s each on 16 vCPUs (AMD EPYC, Intel Xeon).", "rev-vdW-DF2 force constants of an adsorbate by finite differences in the DFT code (76 atoms): 1,357 s on 16 vCPUs (Intel Xeon)."]}